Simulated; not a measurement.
{"formula": "TlBiPo2", "space_group": "R-3m", "property": "relaxed structure and formation energy", "method": {"name": "r²SCAN+rVV10", "program": "dft", "known_error": "On compounds with a large volume per atom in our tests, it missed measured formation enthalpies by 0.06 eV per atom and volumes by 1.7% on average."}, "notes": ["A learned potential took the relaxation's first steps, and DFT finished it. No distortion of lower symmetry was looked for, except any that an order of spins or orbitals brings, so the crystal may be unstable against one.", "The values with spin–orbit coupling rest on a further run, with no atom moved. All the others leave it out. In our tests on four compounds of Pb, formation energies lay 0.12 eV per atom below measured enthalpies on average without the coupling, and 0.03 below with it.", "The hull is built from a list of measured and predicted phases of these elements, in the same method. Most of those were relaxed by a learned potential and then loosely by DFT, which in a few left the potential's cell as it was.", "Without spin–orbit coupling, which lowers free atoms of Tl, Pb, Bi and Po, the cohesive energy is too high.", "The density takes Po's mass number as 209.", "Our list of phases has no other structure of this formula, so none was compared.", "Nearly all the compounds of Po from which the hull is built are copies of like elements' compounds, so a missing competing phase is likelier than usual.", "Polonium has no stable isotope, so this crystal is radioactive.", "Without spin–orbit coupling, the gap in r²SCAN+rVV10 of a compound of Pb, Bi or Po can be far wider than the real one, as it is in PbTe and Bi₂Te₃."], "caution": "Some of these results are doubtful; see the notes after them.", "structure": {"cell": {"a": 4.625, "c": 23.704}, "sites": [["Tl", "3a", 0, 0, 0], ["Bi", "3b", 0, 0, 0.5], ["Po", "6c", 0, 0, 0.2435]], "relaxed_in": "r²SCAN+rVV10", "before_relaxation": {"source": "a guess, made by putting other elements into another crystal's structure, with its cell estimated from like compounds, by learned potentials and a fit to DFT's volumes", "space_group": "R-3m", "cell": {"a": 4.654, "c": 24.543}, "sites": [["Tl", "3a", 0, 0, 0], ["Bi", "3b", 0, 0, 0.5], ["Po", "6c", 0, 0, 0.2439]]}}, "values": {"formation_energy_eV_per_atom": -0.221, "energy_above_hull_meV_per_atom": 0, "cohesive_energy_eV_per_atom": 2.67, "band_gap_eV": 0.08, "gap_is_direct": false, "least_direct_gap_eV": 0.14, "density_g_per_cm3": 9.43, "volume_Å3_per_atom": 36.59, "magnetic_order": "none", "formation_energy_with_spin_orbit_eV_per_atom": -0.115, "band_gap_with_spin_orbit_eV": 0.0, "states_at_fermi_level_with_spin_orbit_per_eV_per_atom": null, "dimensions_of_bonding": 3, "is_polar": false, "nearest_neighbours_Å": {"Bi–Po": 3.23, "Tl–Po": 3.41}, "neighbours": {"Tl": "6 Po at 3.41 Å [octahedron, angles 85 to 95°]", "Bi": "6 Po at 3.23 Å [octahedron]", "Po": "3 Bi at 3.23 Å and 3 Tl at 3.41 Å"}, "lowest_mixture_of_other_formulas": [{"formula": "Bi2Po3", "space_group": "R-3m", "share_of_atoms": 0.556, "formation_energy_eV_per_atom": -0.162, "structure_is_by_analogy": true}, {"formula": "Tl9BiPo6", "space_group": "I4/m", "share_of_atoms": 0.444, "formation_energy_eV_per_atom": -0.27, "structure_is_by_analogy": true}], "energy_above_that_mixture_meV_per_atom": -11}, "notes_on_the_results": {"notes": ["With a gap as narrow as this crystal's, r²SCAN+rVV10 can put the wrong valley lowest, as it does in Ge.", "The formation energy is relative to hcp Tl, rhombohedral Bi and simple cubic Po.", "The relaxed crystal is itself among the listed phases, one built by analogy with a form of TlBiTe₂.", "No moments survive from a start with parallel spins.", "The band gap is indirect, from a point near k = (0.14, 0, 1.1) to Γ. The least direct gap lies at Γ. Here k is in the reciprocal axes of the conventional cell.", "With spin–orbit coupling it has no gap, as the valence and conduction bands overlap by at least 0.36 eV.", "No value is given for the states at the Fermi level with spin–orbit coupling, since the states vary too steeply with energy there for an average to describe them."]}, "run_times": {"relaxation_and_ground_state": ["The learned potential PET-MAD, first guess at the structure, which DFT may not use (4 atoms): 9 s on 4 vCPUs (AMD EPYC).", "r²SCAN+rVV10 single point, 4 runs (4 atoms): from 6 s (108 k-points, light settings) to 23 s (64 k-points, spin-polarised) on 4 vCPUs (Intel Xeon), summing to 55 s.", "r²SCAN+rVV10 relaxation, 2 runs (4 atoms): 48 s (256 k-points, 3 steps) and 3.0 min (196 k-points, 21 steps) on 4 vCPUs (Intel Xeon).", "r²SCAN+rVV10 single point with band energies, 4 runs (4 atoms, 196 k-points): from 13 s (bands at 35 k-points) to 30 s (bands at 98 k-points) on 4 vCPUs (Intel Xeon), summing to 71 s.", "r²SCAN+rVV10+SOC single point with band energies (4 atoms, 108 k-points, bands at 9 k-points): 42 s on 4 vCPUs (Intel Xeon).", "r²SCAN+rVV10+SOC single point with density of states (4 atoms, 1,323 k-points): 37 s on 16 vCPUs (AMD EPYC).", "Together these used 37 vCPU-minutes."]}}